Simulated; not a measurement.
{"material": "AlN with Zn on 8.33% of the cation sites and O on 8.33% of the anion sites, stress-free", "series": ["AlN with 4 X on cation sites and 4 O on anion sites, in a cell of 48 formula units, stress-free: the element X changes", "AlN with n Zn on cation sites and n O on anion sites, in a cell of 48 formula units, stress-free: the number n changes", "Wurtzites with 4 Zn on cation sites and 4 O on anion sites, in a cell of 48 formula units, stress-free: the host changes"], "method": "Plane-wave PAW DFT in our DFT code, with static nuclei, in a neutral periodic cell of 48 formula units, Al44Zn4N44O4. Structures were searched with the learned potential PET-MAD, which also proposed the steps, and relaxed on r²SCAN+rVV10's forces at the k-point (¼, ¼, ¼). Values in r²SCAN, PBEsol and LDA are each relaxed again in that functional, on its own lattice, and HSE06's are single points on the r²SCAN+rVV10 structures. Energies, gaps and charges are taken on four k-points that include Γ, after a search for lower electronic states, which also tries spin in the main method, and in the others if the gap is narrow. A gap is between the last filled and the first empty level there, a defect's included. The smooth cutoff is centred at 570 eV, or 510 eV in HSE06. The cell's size and c/a are free, and it keeps its hexagonal shape. The cations are in one fixed quasi-random arrangement. Coordinations are Hoppe's effective ones, with their weighted bond lengths. The dopants' and vacancies' sites aren't searched again in the reversed state, so it can differ in energy. Uniform reversal is a climbing elastic band on which the columns of atoms along c are held in step. The atoms are otherwise free. A barrier is its top over the starting state. That top wasn't tested for a second unstable direction, so a lower way may lie beside it. The polarisation is half the charge that a reversal moves along c, by Berry phases. Those phases, and the images' and the reversed state's energies, are at (¼, ¼, ¼). The steepest slope is the field along c at which the band's own path would run downhill throughout. Nothing is relaxed in a field, so it only estimates the intrinsic coercive field. Real films switch by nuclei and moving walls, at lower fields. The free path holds no atoms, and its barrier depends on the cell's size. It was searched with PET-MAD, on which its way between the saddles rests. The other methods have only the saddle that is highest in the main one.", "known_errors": ["The checks against measurements give mean differences, for r²SCAN+rVV10 unless another method is named. Our marks were set beforehand. A value's is in brackets, and changes between compositions or stresses have to be within 50% of their size, with 80% going the right way.", "The polarisation, against the remanent one of AlScN, AlBN, AlYN, AlGdN, GaScN and ZnMgO films: 7% off on 15 values (mark 10%); the changes are 37% off; 6 of 6 go the right way. This met our marks.", "The steepest slope of a uniform reversal's energy against its polarisation, in stress-free cells, against alloy films' coercive fields: 4.0 times as large on 9 values (mark 50%). This missed our marks. In clamped AlScN it's 6 times. Films switch by nuclei and moving walls.", "That slope's relative changes, against those of coercive fields: the changes are 39% off; 12 of 14 go the right way. This met our marks.", "Barriers have no measured values. Other dopants weren't checked, nor the effects of vacancies.", "VASP's r²SCAN+rVV10 differs by 1% on 6 barriers (of 228 meV per formula unit on average).", "In undoped crystals, on 24 barriers (of 409 meV per formula unit on average), the differences from the RPA are 3% for r²SCAN+rVV10, 4% for r²SCAN, 8% for PBEsol, 4% for LDA and 2% for HSE06.", "The free path is searched twice, the second time harder, and the lower sound one is kept. ", "Our DFT code warns that the Berry phases' mesh is coarse, but 2×2×4 k-points changed 7 polarisations by 0.2% at most.", "Another quasi-random arrangement of the dopants changed 12 uniform barriers by 4% on average, and 19 meV per formula unit at most."], "starting_state": {"r²SCAN+rVV10": {"a_A": 3.112, "c_A": 4.991, "c_over_a": 1.604, "mean_u": 0.3808, "least_and_most_buckling_of_a_column_A": [0.52, 0.62], "volume_per_cation_site_A3": 20.94, "by_element": {"Al": {"coordination": 4.0, "bond_A": 1.883, "bader_charge_e": 2.5}, "Zn": {"coordination": 3.7, "bond_A": 2.003, "bader_charge_e": 1.12}, "N": {"coordination": 4.0, "bond_A": 1.888, "bader_charge_e": -2.45}, "O": {"coordination": 3.4, "bond_A": 1.901, "bader_charge_e": -1.7}}}, "gap_eV": {"r²SCAN+rVV10": 4.04, "HSE06": 4.88}}, "uniform_reversal": {"by the layered hexagonal structure": {"motion": "Each buckled layer flattens, and buckles the other way.", "barrier_meV_per_formula_unit": {"r²SCAN+rVV10": 225.7, "r²SCAN": 235.1, "PBEsol": 195.8, "LDA": 195.0, "HSE06": 223.7}, "polarisation_uC_per_cm2": {"r²SCAN+rVV10": 131.1, "r²SCAN": 130.8, "PBEsol": 130.1, "LDA": 132.4}, "steepest_slope_as_a_field_there_and_back_MV_per_cm": {"r²SCAN+rVV10": [31.1, 29.9], "r²SCAN": [31.8, 30.6], "PBEsol": [27.3, 26.2], "LDA": [27.8, 26.7]}, "reversed_state's_energy_meV_per_formula_unit": {"r²SCAN+rVV10": 8.5, "r²SCAN": 8.5, "PBEsol": 7.2, "LDA": 7.3}, "r²SCAN+rVV10": {"anions'_mean_travel_against_the_cations_A": 1.191, "effective_charge_of_an_anion_over_that_travel_e": -2.88, "images": {"charge_switched_uC_per_cm2": [0.0, 8.2, 21.7, 42.7, 72.5, 109.8, 145.5, 178.4, 205.6, 226.2, 242.5, 253.9, 262.2], "energy_meV_per_formula_unit": [0.0, 17.6, 71.6, 146.8, 207.4, 225.9, 225.6, 218.8, 183.2, 129.0, 69.4, 25.7, 8.5], "largest_force_left_eV_per_A": 0.07}}, "top": {"r²SCAN+rVV10": {"a_A": 3.285, "c_A": 4.223, "c_over_a": 1.286, "mean_u": 0.482, "least_and_most_buckling_of_a_column_A": [0.06, 0.08], "volume_per_cation_site_A3": 19.73, "by_element": {"Al": {"coordination": 4.5, "bond_A": 1.93, "bader_charge_e": 2.53}, "Zn": {"coordination": 4.6, "bond_A": 2.059, "bader_charge_e": 1.19}, "N": {"coordination": 4.5, "bond_A": 1.936, "bader_charge_e": -2.48}, "O": {"coordination": 3.7, "bond_A": 1.944, "bader_charge_e": -1.71}}}, "gap_eV": {"r²SCAN+rVV10": 3.52, "HSE06": 4.3}}}}, "lowest_free_path_found": {"search": "PET-MAD relaxed 10 paths, towards 1 reversed state. The one that was kept, by its r²SCAN+rVV10 top, began as the route by the layered hexagonal structure, taken by single columns. It has 19 high summits in PET-MAD, of which r²SCAN+rVV10 refined 1.", "barrier_meV_per_formula_unit": {"r²SCAN+rVV10": 89.5, "r²SCAN": 85.8, "PBEsol": 86.9, "LDA": 90.8, "HSE06": 85.4}, "r²SCAN+rVV10": {"barrier_eV_per_cell": 4.3, "barrier_over_the_lowest_uniform_one": 0.4, "columns_at_the_top": {"under a fifth of the way": 7, "on their way": 1, "over four fifths of the way": 16}}, "top": {"r²SCAN+rVV10": {"a_A": 3.124, "c_A": 5.052, "c_over_a": 1.617, "mean_u": 0.546, "least_and_most_buckling_of_a_column_A": [-0.65, 0.66], "volume_per_cation_site_A3": 21.35, "by_element": {"Al": {"coordination": 3.9, "bond_A": 1.878, "bader_charge_e": 2.5}, "Zn": {"coordination": 3.7, "bond_A": 2.009, "bader_charge_e": 1.12}, "N": {"coordination": 3.9, "bond_A": 1.883, "bader_charge_e": -2.45}, "O": {"coordination": 3.4, "bond_A": 1.895, "bader_charge_e": -1.7}}}, "gap_eV": {"r²SCAN+rVV10": 3.81, "HSE06": 4.61}}}, "changes": {"from": "AlN, stress-free", "the barrier to uniform reversal by the layered hexagonal structure, in meV per formula unit": {"r²SCAN+rVV10": -0.5, "r²SCAN": 0.3, "PBEsol": 1.3, "LDA": 0.9, "HSE06": 0.1, "methods_agree_on_the_sign": "too close to tell"}, "the barrier on the lowest free path found, in meV per formula unit": {"r²SCAN+rVV10": -5.5, "r²SCAN": -5.6, "PBEsol": -5.6, "LDA": -5.2, "HSE06": -6.6, "methods_agree_on_the_sign": "yes"}, "the polarisation that reverses by the layered hexagonal structure, in μC/cm²": {"r²SCAN+rVV10": -3.9, "r²SCAN": -3.9, "PBEsol": -3.7, "LDA": -3.6, "methods_agree_on_the_sign": "yes"}}, "r²SCAN+rVV10_structure_at_the_top_by_the_layered_hexagonal_structure": {"cell_A": [[9.855, 0.0, 0.0], [0.0, 11.379, 0.0], [0.0, 0.0, 8.447]], "fractional_positions": {"Al": "0.0002 0.0001 0.9742; 0.1671 0.2481 0.9770; 0.9997 0.1666 0.2252; 0.1668 0.4169 0.2125; 0.9978 0.0004 0.4754; 0.1650 0.2493 0.4725; 0.9999 0.1676 0.7240; 0.1628 0.4160 0.7378; 0.9982 0.5011 0.9779; 0.1668 0.7498 0.9720; 0.0024 0.6673 0.2249; 0.1662 0.9163 0.2279; 0.9961 0.5000 0.4717; 0.1630 0.7503 0.4785; 0.9985 0.6663 0.7250; 0.1653 0.9168 0.7223; 0.3298 0.0009 0.9740; 0.4990 0.2490 0.9691; 0.3346 0.1665 0.2286; 0.5008 0.4126 0.2214; 0.5027 0.2505 0.4792; 0.3329 0.1651 0.7204; 0.3357 0.5027 0.9828; 0.4997 0.7469 0.9812; 0.3294 0.6677 0.2337; 0.4973 0.9178 0.2111; 0.5024 0.7483 0.4698; 0.3318 0.6715 0.7179; 0.4993 0.9162 0.7384; 0.6686 0.9993 0.9769; 0.8332 0.2483 0.9753; 0.6652 0.1654 0.2235; 0.8342 0.4134 0.2215; 0.6694 0.9994 0.4725; 0.8315 0.2494 0.4735; 0.6671 0.1635 0.7251; 0.8368 0.4146 0.7274; 0.6663 0.5009 0.9565; 0.8333 0.7499 0.9796; 0.8354 0.9177 0.2251; 0.6694 0.5001 0.4912; 0.8343 0.7495 0.4706; 0.6687 0.6711 0.7239; 0.8336 0.9162 0.7244", "Zn": "0.3273 0.0024 0.4766; 0.5027 0.4130 0.7240; 0.3446 0.5009 0.4660; 0.6674 0.6704 0.2263", "N": "0.0001 0.0022 0.2146; 0.1658 0.2521 0.2189; 0.9989 0.1675 0.4661; 0.9989 0.0021 0.7168; 0.1661 0.2536 0.7122; 0.0008 0.1678 0.9651; 0.1666 0.4169 0.9686; 0.0008 0.4990 0.2188; 0.1667 0.7491 0.2135; 0.0004 0.6637 0.4666; 0.1556 0.9123 0.4662; 0.0017 0.4979 0.7124; 0.1634 0.7501 0.7187; 0.9994 0.6645 0.9651; 0.1643 0.9158 0.9654; 0.3328 0.0006 0.2086; 0.5006 0.2469 0.2105; 0.3334 0.1777 0.4661; 0.5143 0.4134 0.4523; 0.3345 0.9976 0.7252; 0.5007 0.2404 0.7188; 0.3305 0.1678 0.9644; 0.4996 0.4185 0.9761; 0.3308 0.5009 0.2117; 0.4889 0.7540 0.2210; 0.3314 0.6740 0.4745; 0.5001 0.7532 0.7111; 0.3342 0.6660 0.9581; 0.5016 0.9154 0.9710; 0.6657 0.9986 0.2184; 0.8327 0.2483 0.2154; 0.6671 0.1646 0.4650; 0.8322 0.4164 0.4608; 0.6645 0.9971 0.7127; 0.8328 0.2499 0.7153; 0.6683 0.1646 0.9656; 0.8344 0.4159 0.9698; 0.8438 0.7544 0.2168; 0.6680 0.6639 0.4743; 0.8330 0.9168 0.4659; 0.6776 0.5035 0.7224; 0.8359 0.7516 0.7145; 0.6662 0.6669 0.9592; 0.8331 0.9171 0.9654", "O": "0.1547 0.4124 0.4632; 0.5137 0.9112 0.4601; 0.3154 0.5049 0.7238; 0.6699 0.4874 0.2064"}}, "run_times": ["one route's r²SCAN+rVV10 relaxations and elastic bands in our DFT code, with starts and steps from PET-MAD (96 atoms): 1,429 s on 8 vCPUs (Intel Xeon).", "a search for paths with PET-MAD, and its r²SCAN+rVV10 saddles in our DFT code, 2 runs (96 atoms): 2,483 to 3,535 s each on 16 vCPUs (AMD EPYC, Intel Xeon).", "r²SCAN+rVV10 single points in our DFT code, with a search for lower electronic states and Bader charges (96 atoms): 418 s on 8 vCPUs (AMD EPYC).", "the phases, bands and saddle relaxed again in r²SCAN, in our DFT code, with steps from PET-MAD (96 atoms): 291 s on 8 vCPUs (AMD EPYC).", "r²SCAN single points in our DFT code, with a search for lower electronic states (96 atoms): 67 s on 8 vCPUs (AMD EPYC).", "the phases, bands and saddle relaxed again in PBEsol, in our DFT code, with steps from PET-MAD (96 atoms): 462 s on 8 vCPUs (Intel Xeon).", "PBEsol single points in our DFT code, with a search for lower electronic states (96 atoms): 66 s on 8 vCPUs (Intel Xeon).", "the phases, bands and saddle relaxed again in LDA, in our DFT code, with steps from PET-MAD (96 atoms): 212 s on 8 vCPUs (AMD EPYC).", "LDA single points in our DFT code, with a search for lower electronic states (96 atoms): 68 s on 8 vCPUs (Intel Xeon).", "HSE06 single points in our DFT code, with a search for lower electronic states (96 atoms): 678 s on 16 vCPUs (AMD EPYC).", "r²SCAN+rVV10 single points in our DFT code, with a search for lower electronic states and Berry phases (96 atoms): 444 s on 8 vCPUs (Intel Xeon).", "r²SCAN single points in our DFT code, with a search for lower electronic states and Berry phases (96 atoms): 415 s on 8 vCPUs (Intel Xeon).", "PBEsol single points in our DFT code, with a search for lower electronic states and Berry phases (96 atoms): 63 s on 8 vCPUs (AMD EPYC).", "LDA single points in our DFT code, with a search for lower electronic states and Berry phases (96 atoms): 213 s on 8 vCPUs (Intel Xeon)."]}